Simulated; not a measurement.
{"formula": "BaSnO3", "space_group": "P2_1/c", "property": "Mössbauer parameters", "of": {"nucleus": "119Sn"}, "method": {"name": "r²SCAN", "program": "dft", "known_error": "In our tests its isomer shifts missed 27 measured ones by 0.12 mm/s on average, and its splittings were typically a quarter off, and too large for tin(II)."}, "notes": ["The parameters are for atoms at rest. Velocities are for the γ ray of 23.87 keV. The splitting has the sign of eQVzz, for the excited level's tabulated quadrupole moment Q of −132 mb (Stone, IAEA, INDC(NDS)-0833, 2021).", "The isomer shift is against CaSnO₃ or SnO₂, from the density at the nucleus by a straight line that is fitted to the measured shifts of 27 sites. How well it ranks similar crystals hasn't been tested.", "Spin–orbit coupling is left out, which can move the gradients at and beside Sn. In our tests it moved some heavy elements' by next to nothing, and Bi's in Bi₂Se₃ by over half.", "Where the asymmetry is near 1, the signs and Vzz's axis say little.", "The remaining notes are on the crystal's structure and ground state.", "The gap in r²SCAN is typically 20 to 30% too narrow, by our tests."], "values": {"sites": {"Sn": {"isomer_shift_mm_per_s": 0.3, "quadrupole_splitting_mm_per_s": 1.45, "Vzz_1e21_V_per_m2": -15.5, "asymmetry": 0.91, "Vzz_axis": "towards a neighbouring O"}}}, "structure": {"cell": {"a": 7.076, "b": 5.537, "c": 7.797, "beta": 97.66}, "sites": [["Ba", "4e", 0.1207, 0.2304, 0.1743], ["Sn", "4e", 0.4173, 0.7428, 0.5722], ["O", "4e", 0.1456, 0.6876, 0.0939], ["O", "4e", 0.3254, 0.0788, 0.9463], ["O", "4e", 0.4466, 0.5674, 0.8327]], "relaxed_in": "r²SCAN", "starting_structure": "a calculated one from the Alexandria database"}, "ground_state": {"method": "r²SCAN", "program": "dft", "energy_above_hull_meV_per_atom": 118, "magnetic_order": "none"}, "notes_on_the_results": {"notes": ["By Löwdin's projections, Sn's valence shell holds 0.84 s and 1.48 p electrons, of which the p orbital along the axis of Vzz holds 0.51 electrons, and the two across it 0.48 each on average. These counts move charge from anions to cations, so they compare only between sites with like neighbours, and to about 0.03 electron. In our tests an imbalance of under 0.2 electron followed the gradient poorly. In a few test crystals an s electron was worth about +3.6 mm/s of shift, and a p electron −0.4.", "The remaining notes are on the crystal's structure and ground state.", "The crystal lies 118 meV per atom above another structure of this formula, a measured one (COD 1538370) in space group Pm-3m."]}, "run_times": {"this_property": ["r²SCAN single point with electric field gradients (20 atoms, 144 k-points): 10 s on 16 vCPUs (AMD EPYC).", "r²SCAN single point (20 atoms, 144 k-points): 16 s on 16 vCPUs (AMD EPYC).", "Together these used 6.9 vCPU-minutes."]}}